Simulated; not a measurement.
{"formula": "V6CrAl2", "space_group": "P-3m1", "property": "magnetocrystalline anisotropy and orbital moments", "method": {"name": "r²SCAN with spin–orbit coupling, in the projected form, by second variation, summed by tetrahedra, without the spins' canting", "program": "dft", "known_error": "On 20 ferromagnetic metals in our tests, given their measured structures and orders, it had the measured easy direction for 16 and the anisotropy constant within a factor of two for 10, but another order can reverse its sign. r²SCAN has no unique form for spins that can tilt. On 60 random magnets with small cells, in the DFT code but with smearing, older PAW data and coarser k-meshes, the spin–orbit part in its multicollinear form, which we trust less, differed from the projected form's by a median of 21%, and had the other sign for 6."}, "notes": ["The anisotropy is for 0 K, and includes the dipolar energy. We haven't tested the orbital moments against measurements.", "The remaining notes are on the crystal's structure and ground state.", "r²SCAN puts the magnetic metals Cr, Fe and Co too low in energy beside many of their compounds, so one that has been made can seem unstable, most of all where that element is among its competing phases.", "r²SCAN can give a metal moments that are too large, or that the real one lacks, and can choose the wrong order."], "caution": "The crystal's structure or ground state is in some doubt; see the notes after the results.", "structure": {"cell": {"a": 4.262, "c": 7.785}, "sites": [["V", "2c", 0, 0, 0.3138], ["V", "2d", "1/3", "2/3", 0.1027], ["V", "2d", "1/3", "2/3", 0.7793], ["Cr", "1a", 0, 0, 0], ["Al", "2d", "1/3", "2/3", 0.4383]], "relaxed_in": "r²SCAN", "starting_structure": "a calculated one from the Alexandria database"}, "values": {"anisotropy_constant_MJ_per_m3": 0.037, "anisotropy_energy_meV_per_magnetic_atom": 0.0056, "easy_axis": "[0.50 1 0.10]", "hard_axis": "[−0.22 −0.44 1]", "direction_is_clear_of_the_k_point_error": true, "orbital_moments_μB": {"spins along [0.50 1 0.10]": {"V1": -0.016, "V2": -0.009, "V3": -0.002, "Cr": -0.007}, "spins along a": {"V1": -0.015, "V2": -0.011, "V3": -0.003, "Cr": -0.01}}}, "ground_state": {"method": "r²SCAN", "program": "dft", "energy_above_hull_meV_per_atom": 159, "magnetic_order": "antiferromagnetic"}, "notes_on_the_results": {"notes": ["In the calculated order, spins are opposed in all of the Cr–V1 pairs at 2.44 Å and in 2/3 of the Cr–V2 pairs at 2.59 Å. An element's sites are numbered as they come in the structure. The real crystal's pattern can be another.", "Spin–orbit coupling is added to the collinear state by second variation. In r²SCAN the spin moments within atomic spheres are V1 ±1.06, V2 ±0.64, V3 ±0.20, Cr ±1.38 μB. The magnetic atoms are taken to be those of V1, V2 and Cr.", "The easiest direction is [0.50 1 0.10]. Spins along a cost 0.0056 meV per magnetic atom more, and along [−0.22 −0.44 1], the hardest, 0.0148. The barrier between the first two is K = 0.0365 MJ/m³, to within about 0.0021 from the k-points and how they are summed. The order has less symmetry than the crystal, and this is for the domain whose spins are reversed by the shortest step along [110] and kept by that along a.", "In meV per magnetic atom, the energy along a less that along [0.50 1 0.10] is made of +0.0021 from spin–orbit coupling in second variation with smearing, +0.0006 from removing the smearing and +0.0029 from the dipolar fields between the atoms (without a sample's shape). Half the change in each element's spin–orbit energy is V +0.0035, Cr −0.0015, Al +0.0000. That splits what two elements cause together equally between them, and would add up to the first part if second order were exact.", "Orbital moments are means over a site's atoms, projected on orthogonalised (Löwdin) atomic orbitals, in second variation, and positive where parallel to the atom's spin.", "The dipolar part is summed over the spin density of the run without spin–orbit coupling. It leaves out each atom's field on itself, taking an atom to be all the points that lie nearest to it.", "In its projected form, r²SCAN sees the spin density only along the direction that is being tested, so a tilt of the spins away from that direction has no exchange field. Symmetry lets the spins cant when they lie along some of these directions. The projected form leaves out the energy of that canting, which can exceed the whole anisotropy, and reverse its sign.", "The finest k-mesh has 1,800 points. The directions' energies are summed on it by tetrahedra, which have no smearing but converge more slowly with the k-mesh. The density, the spin and orbital moments and the elements' shares have a Gaussian smearing of 0.1 eV. The PAW data and the cutoff, of 528 eV, are the defaults of the DFT code.", "The remaining notes are on the crystal's structure and ground state.", "In its magnetic order, a distortion strains the crystal by up to 2.0% and shifts atoms by up to 0.07 Å, which is averaged out in the structure that is given."]}, "run_times": {"this_property": ["r²SCAN single point (18 atoms, 225 k-points, spin-polarised): 25 s on 8 vCPUs (Intel Xeon).", "NumPy and SciPy, dipolar sum over the spin density: 4 s on 8 vCPUs (Intel Xeon).", "r²SCAN single point with force-theorem magnetic anisotropy, continued from the converged state (18 atoms, 225 k-points, 1,800-point k-mesh for the non-self-consistent bands, spin-polarised): 9.1 min on 8 vCPUs (Intel Xeon).", "Together these used 77 vCPU-minutes."]}}